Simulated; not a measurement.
{"material": "TiIr3", "space_group": "Pm-3m (221)", "method": "Plane-wave PAW DFT in our DFT code, on a perfect, fully ordered crystal, which may really be disordered, or stable only at another pressure or temperature. The main method, r²SCAN, relaxed it at 0 K within its space group, and searched its primitive cell for a lower electronic or magnetic state. Its Fermi surface is in r²SCAN, PBEsol, LAK (the meta-GGA of Lebeda, Aschebrock and Kümmel), HSE06 and r²SCAN with spin–orbit coupling, all from that structure and any moments, with no further search. Spin–orbit coupling is left out unless it's named. The interpolated bands were cut into sheets at a row of energies, for a thermal mean at 295 K, and Chambers's formula was summed over the electrons' semiclassical orbits on them, without magnetic breakdown. Except in any section on phonons, the scattering isn't calculated. Every state is assumed to have either the same mean free path λ or the same relaxation time, whose size then cancels from the weak-field Hall coefficient. In r²SCAN, PBEsol, LAK and r²SCAN with spin–orbit coupling the sheets are the program's coarser ones, since the run with the usual ones failed. The Hall tensors for assumed scattering in r²SCAN, PBEsol, LAK and r²SCAN with spin–orbit coupling, at 295 K, and any bands' parts of them, come instead from further runs, in which our own code summed the weak-field limit of Chambers's formula over the sheets' triangles, with no orbits. Those sheets were cut at the usual accuracy, though in r²SCAN, PBEsol, LAK and r²SCAN with spin–orbit coupling without the program's optional refinement.", "definitions": "The Hall tensor R is that of E = (R B) × J, and is negative for electrons. Its mean is a third of its trace. The Hall density is 1/|eR|, from that mean, and counts the carriers only for a single round pocket. ρλ is the resistivity times an equal path, and its mean is that of the mean conductivity. The Hall mobility is the size of the mean R over the mean resistivity, so in an anisotropic metal it mixes directions. It's left out where the anisotropy is extreme, or puts it above the mobility for every choice of axes. The ballistic conductance is per area of the named plane. x lies along a, y in the plane of a and b, and z at right angles to both.", "tests": "Our tests, as shares of a Hall tensor's largest component (or of 0.5e-10 m³/C, if that is more), for assumed scattering: in the main method, finer meshes and sheets moved about 4,000 metals' tensors at 0 K by a median 0.3%, about one in 100 by over 10%, and the worst by 56%. Our own sum over the triangles stands in for the orbits where the usual sheets failed, where ρλ differs over tenfold between directions, or where the tensors at 0 and 295 K lie very far apart. In PBEsol, VASP with BoltzTraP2 repeated 131 cells of up to 8 atoms within a median 2.5% for equal paths and 5% for equal times, though a tenth were over about 20% off, and the worst 73%. The finer settings moved the mean transverse magnetoresistance at 100 T nm by a median 0.3% of itself and up to 20%, where it's over 0.001%. HSE06's k-mesh is twice as coarse as the others', and neither it nor the phonons' meshes were tested.", "lab_check": "Our Hall coefficients missed their lab check, which was fixed beforehand for equal paths. In 15 nonmagnetic compounds at room temperature, two of them silicides and none an aluminide, the main method's differed from the measured ones by a median 59%, with one sign wrong, and 5 of 14 elements' signs were wrong too. For equal times the compounds' differed by 57%, with no sign wrong. With the phonons' own scattering they differed by 39%, with no sign wrong, in the 14 that gave a value. Most of the measurements are of films or were read off figures, and three doubtful ones were left out. Other studies of three of our worst misses, which we looked for only afterwards, differ from those used by up to tenfold and lie nearer to ours, so these figures may overstate our errors up to twofold.", "series": ["Crystals in Pm-3m with 3 Ir and 1 X in the primitive cell: Hall coefficients", "Crystals in Pm-3m with 1 Ti and 3 X in the primitive cell: Hall coefficients"], "doubts": ["Some of these results are doubtful; see the notes after them."], "with_the_phonons'_scattering": {"method": "The linearised Boltzmann equation was solved at 295 K, at each functional's own 0 K lattice and without spin–orbit coupling, with harmonic phonons and their couplings from density-functional perturbation theory. It leaves out thermal expansion, anharmonicity, defects and all other scattering. The mean free path is ρλ over the resistivity, averaged over three axes.", "by_method": {"r²SCAN": {"Hall_coefficient_1e-10_m3_C": 3.21, "resistivity_uohm_cm": 12.7, "mean_free_path_nm": 6.34, "Hall_mobility_cm2_V_s": 25.0, "cell_lengths_A": [3.851, 3.851, 3.851]}, "PBEsol": {"Hall_coefficient_1e-10_m3_C": 2.98, "resistivity_uohm_cm": 11.3, "mean_free_path_nm": 6.74, "Hall_mobility_cm2_V_s": 26.0, "cell_lengths_A": [3.833, 3.833, 3.833]}, "RPBE": {"Hall_coefficient_1e-10_m3_C": 3.25, "resistivity_uohm_cm": 13.5, "mean_free_path_nm": 5.87, "Hall_mobility_cm2_V_s": 24.0, "cell_lengths_A": [3.893, 3.893, 3.893]}}, "the_resistivity's_lab_check": "This method missed its lab check. At room temperature the main method differed from the measured phonon-limited resistivities of 10 compounds by a factor of 1.6 on average (7 too low). Studies of one compound can differ by 70%. It differed from 16 less certain values, most of which include defects' resistance, by a factor of 1.9 on average (15 too low)."}, "Hall_coefficient_at_295_K_for_assumed_scattering_1e-10_m3_C": {"r²SCAN": {"equal_mean_free_paths": 1.78, "equal_relaxation_times": 1.99}, "PBEsol": {"equal_mean_free_paths": 1.59, "equal_relaxation_times": 1.93}, "LAK": {"equal_mean_free_paths": 1.85, "equal_relaxation_times": 1.99}, "HSE06": {"equal_mean_free_paths": 2.04, "equal_relaxation_times": 2.59}, "r²SCAN with spin–orbit coupling": {"equal_mean_free_paths": 1.48, "equal_relaxation_times": 1.61}}, "its_mean_for_equal_paths": {"sign": "All 5 methods with a value have it positive, though they share that assumption.", "range_across_methods_1e-10_m3_C": 0.56, "as_percent_of_their_mean_size": 32.0}, "from_that_mean": {"r²SCAN": {"sign": "as of holes", "Hall_density_1e22_per_cm3": 3.51, "Hall_density_per_atom": 0.502, "Hall_mobility_for_each_nm_of_path_cm2_V_s": 2.21}, "PBEsol": {"sign": "as of holes", "Hall_density_1e22_per_cm3": 3.92, "Hall_density_per_atom": 0.56, "Hall_mobility_for_each_nm_of_path_cm2_V_s": 2.06}, "LAK": {"sign": "as of holes", "Hall_density_1e22_per_cm3": 3.38, "Hall_density_per_atom": 0.482, "Hall_mobility_for_each_nm_of_path_cm2_V_s": 2.2}, "HSE06": {"sign": "as of holes", "Hall_density_1e22_per_cm3": 3.06, "Hall_density_per_atom": 0.436, "Hall_mobility_for_each_nm_of_path_cm2_V_s": 2.16}, "r²SCAN with spin–orbit coupling": {"sign": "as of holes", "Hall_density_1e22_per_cm3": 4.23, "Hall_density_per_atom": 0.604, "Hall_mobility_for_each_nm_of_path_cm2_V_s": 1.71}}, "by_band_in_r²SCAN_for_equal_paths": {"about": "The bands near the Fermi level, upwards in energy, but for those with next to no part. Two that a screw axis sticks together on a face of the zone count as one.", "bands": [{"percent_of_the_conductivity": 0.3, "part_of_the_mean_Hall_coefficient_1e-10_m3_C": 0.04}, {"percent_of_the_conductivity": 4.1, "part_of_the_mean_Hall_coefficient_1e-10_m3_C": 0.325}, {"percent_of_the_conductivity": 6.3, "part_of_the_mean_Hall_coefficient_1e-10_m3_C": 0.274}, {"percent_of_the_conductivity": 10.8, "part_of_the_mean_Hall_coefficient_1e-10_m3_C": 0.504}, {"percent_of_the_conductivity": 23.0, "part_of_the_mean_Hall_coefficient_1e-10_m3_C": 0.597}, {"percent_of_the_conductivity": 42.0, "part_of_the_mean_Hall_coefficient_1e-10_m3_C": 0.68}, {"percent_of_the_conductivity": 13.6, "part_of_the_mean_Hall_coefficient_1e-10_m3_C": -0.644}]}, "magnetoresistance": {"about": "The rise of the resistivity in a field, in % and to no finer than 0.001, for equal paths. It depends only on the field times the path. A mean is over fields and currents along x, y and z. These values have no lab check.", "transverse_mean": {"r²SCAN": {"100 T nm": 1.1, "1000 T nm": 33.0}, "PBEsol": {"100 T nm": 1.1, "1000 T nm": 32.0}, "LAK": {"100 T nm": 1.2, "1000 T nm": 33.0}, "HSE06": {"100 T nm": 0.76, "1000 T nm": 26.0}, "r²SCAN with spin–orbit coupling": {"100 T nm": 0.63, "1000 T nm": 27.0}}, "longitudinal_mean": {"r²SCAN": {"100 T nm": 0.41, "1000 T nm": 7.1}, "PBEsol": {"100 T nm": 0.45, "1000 T nm": 7.0}, "LAK": {"100 T nm": 0.41, "1000 T nm": 7.2}, "HSE06": {"100 T nm": 0.23, "1000 T nm": 6.5}, "r²SCAN with spin–orbit coupling": {"100 T nm": 0.23, "1000 T nm": 5.5}}}, "Fermi_surface": {"r²SCAN": {"rho_lambda_1e-16_ohm_m2": 8.04, "mean_speed_1e5_m_s": 5.89, "ballistic_conductance_1e15_S_m2": {"(001)": 0.955, "(110)": 0.912, "(111)": 0.928}}, "PBEsol": {"rho_lambda_1e-16_ohm_m2": 7.73, "mean_speed_1e5_m_s": 5.74, "ballistic_conductance_1e15_S_m2": {"(001)": 0.986, "(110)": 0.953, "(111)": 0.969}}, "LAK": {"rho_lambda_1e-16_ohm_m2": 8.42, "mean_speed_1e5_m_s": 5.84, "ballistic_conductance_1e15_S_m2": {"(001)": 0.916, "(110)": 0.87, "(111)": 0.886}}, "HSE06": {"rho_lambda_1e-16_ohm_m2": 9.44, "mean_speed_1e5_m_s": 7.38, "ballistic_conductance_1e15_S_m2": {"(001)": 0.816, "(110)": 0.777, "(111)": 0.788}}, "r²SCAN with spin–orbit coupling": {"rho_lambda_1e-16_ohm_m2": 8.64, "mean_speed_1e5_m_s": 5.31, "ballistic_conductance_1e15_S_m2": {"(001)": 0.879, "(110)": 0.858, "(111)": 0.861}}}, "at_0_K": {"Hall_coefficient_1e-10_m3_C": {"r²SCAN": {"equal_mean_free_paths": 1.88, "equal_relaxation_times": 2.01}}, "largest_change_of_a_component_with_finer_meshes_and_sheets_in_r²SCAN": {"equal_mean_free_paths": {"1e-10_m3_C": 0.002, "percent_of_the_largest_component": 0.1}, "equal_relaxation_times": {"1e-10_m3_C": 0.001, "percent_of_the_largest_component": 0.1}}}, "copper_calculated_likewise": {"Hall_coefficient_at_295_K_1e-10_m3_C": {"with_the_phonons'_scattering": {"r²SCAN": -0.399, "PBEsol": -0.389, "RPBE": -0.477}, "equal_mean_free_paths": {"r²SCAN": -0.357, "PBEsol": -0.358, "LAK": -0.35, "HSE06": -0.375}, "equal_relaxation_times": {"r²SCAN": -0.452, "PBEsol": -0.453, "LAK": -0.444, "HSE06": -0.472}}, "transverse_magnetoresistance_at_100_T_nm_percent": {"r²SCAN": 0.027, "PBEsol": 0.027, "LAK": 0.027, "HSE06": 0.028}}, "structure_in_r²SCAN": {"conventional_cell": {"lengths_A": [3.8514, 3.8514, 3.8514], "angles_deg": [90.0, 90.0, 90.0]}, "primitive_vectors_A": [[3.8514, 0.0, 0.0], [0.0, 3.8514, 0.0], [0.0, 0.0, 3.8514]], "fractional_sites": [["Ti", 0.0, 0.0, 0.0], ["Ir", 0.0, 0.5, 0.5], ["Ir", 0.5, 0.0, 0.5], ["Ir", 0.5, 0.5, 0.0]]}, "notes_on_the_results": {"doubts": ["In HSE06 the program warned of a possible lower state, with a gap or unpaired spins, though true metals can get that warning too. None was searched for."]}, "run_times": ["r²SCAN relaxation of the crystal, with a search for lower electronic states, in our DFT code (4 atoms): 50 s on 32 vCPUs (AMD EPYC).", "r²SCAN Fermi sheets at 295 K, with their orbits in a magnetic field, in our DFT code, in which at least one calculation stopped for want of memory: 12 s on 16 vCPUs (AMD EPYC 9R45).", "r²SCAN Fermi sheets at 295 K, with their orbits in a magnetic field, in our DFT code (4 atoms): 109 s on 16 vCPUs (Intel Xeon).", "r²SCAN Fermi sheets at 0 K, with their orbits in a magnetic field, in our DFT code, 2 runs (4 atoms): 20 to 114 s each on 16 vCPUs (AMD EPYC, AMD EPYC 9755).", "PBEsol Fermi sheets at 295 K, with their orbits in a magnetic field, in our DFT code, in which at least one calculation stopped for want of memory: 26 s on 16 vCPUs (AMD EPYC).", "PBEsol Fermi sheets at 295 K, with their orbits in a magnetic field, in our DFT code (4 atoms): 31 s on 16 vCPUs (AMD EPYC).", "LAK Fermi sheets at 295 K, with their orbits in a magnetic field, in our DFT code, in which at least one calculation stopped for want of memory: 54 s on 16 vCPUs (AMD EPYC 9R45).", "LAK Fermi sheets at 295 K, with their orbits in a magnetic field, in our DFT code (4 atoms): 44 s on 16 vCPUs (Intel Xeon).", "HSE06 Fermi sheets at 295 K, with their orbits in a magnetic field, in our DFT code (4 atoms): 99 s on 16 vCPUs (AMD EPYC 9R45).", "r²SCAN with spin–orbit coupling Fermi sheets at 295 K, with their orbits in a magnetic field, in our DFT code, in which at least one calculation stopped for want of memory: 27 s on 16 vCPUs (AMD EPYC).", "r²SCAN with spin–orbit coupling Fermi sheets at 295 K, with their orbits in a magnetic field, in our DFT code (4 atoms): 17 s on 16 vCPUs (AMD EPYC).", "r²SCAN phonons and their Hall coefficient, in our DFT code (4 atoms): 1,006 s on 32 vCPUs (Intel Xeon).", "PBEsol relaxation of the crystal, with a search for lower electronic states, in our DFT code (4 atoms): 18 s on 32 vCPUs (Intel Xeon).", "PBEsol phonons and their Hall coefficient, in our DFT code (4 atoms): 242 s on 32 vCPUs (AMD EPYC).", "RPBE relaxation of the crystal, with a search for lower electronic states, in our DFT code (4 atoms): 70 s on 32 vCPUs (Intel Xeon).", "RPBE phonons and their Hall coefficient, in our DFT code (4 atoms): 200 s on 32 vCPUs (AMD EPYC).", "r²SCAN Fermi sheets at 295 K, for the sum over their triangles, in our DFT code (4 atoms): 53 s on 16 vCPUs (Intel Xeon).", "PBEsol Fermi sheets at 295 K, for the sum over their triangles, in our DFT code (4 atoms): 37 s on 16 vCPUs (AMD EPYC).", "LAK Fermi sheets at 295 K, for the sum over their triangles, in our DFT code (4 atoms): 105 s on 16 vCPUs (Intel Xeon).", "r²SCAN with spin–orbit coupling Fermi sheets at 295 K, for the sum over their triangles, in our DFT code (4 atoms): 56 s on 16 vCPUs (AMD EPYC)."]}